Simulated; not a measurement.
{"formula": "LiGaTe2", "space_group": "I-42d", "property": "relaxed structure and ground state", "method": {"name": "PBEsol", "program": "VASP 6.6.1", "in_general": "The crystal is relaxed with density functional theory in VASP, a plane-wave PAW code, using PBEsol, a GGA functional, with spin. DFT starts from a learned potential's guess (PET-MAD or PET-OMat) where that lies near the starting structure, and from the starting structure too where the guess goes far. A few collinear magnetic orders are tried wherever a moment survives, and the relaxation keeps the starting symmetry unless such an order lowers it. All this is at 0 K, for perfectly ordered crystals, without zero-point energy, spin–orbit coupling, a Hubbard U or long-range dispersion forces. VASP gives the energies, forces and stresses, and our own optimiser moves the atoms and the cell, with the stress corrected for the finite cutoff.", "caveats": ["Spin–orbit coupling, which is left out, may narrow this gap. In our tests on 257 tellurides, pooled over methods from PBE and r²SCAN to hybrids and G₀W₀, it took 0.2 eV off the gap in the median, and up to 0.6."]}, "structure": {"cell": {"a": 6.314, "c": 11.786}, "sites": [["Li", "4a", 0, 0, 0], ["Ga", "4b", 0, 0, 0.5], ["Te", "8d", 0.2636, 0.25, 0.125]], "relaxed_in": "PBEsol", "starting_structure": "a calculated one from the Materials Project", "before_relaxation": {"space_group": "I-42d", "cell": {"a": 6.357, "c": 11.859}, "sites": [["Li", "4a", 0, 0, 0], ["Ga", "4b", 0, 0, 0.5], ["Te", "8d", 0.2661, 0.25, 0.125]]}}, "values": {"volume_Å3_per_atom": 29.36, "density_g_per_cm3": 4.69, "formation_energy_eV_per_atom": -0.575, "band_gap_eV": 1.68, "least_direct_gap_eV": 1.72, "magnetic_order": "none"}, "notes_on_the_results": {"notes": ["Relaxed LiGaTe₂: space group I-42d, 8 atoms in the primitive cell, 29.36 Å³ per atom, 4.69 g/cm³", "Neighbours: Li has 4 Te at 2.73 Å [LiTe₄ tetrahedron, angles 107 to 115°]. Ga has 4 Te at 2.62 Å [GaTe₄ tetrahedron]. Te has 2 Ga at 2.62 Å and 2 Li at 2.73 Å.", "Formation energy: −0.575 eV per atom, from bcc Li (space group Im-3m), α-Ga (space group Cmce) and trigonal Te (space group P3_121).", "Magnetism: no moments survive from a start with parallel spins.", "Band gap (PBEsol): 1.68 eV, indirect, from Γ to the zone-boundary point k = (0, 0, 1). The least direct gap is 1.72 eV, at Γ. Spin–orbit coupling, which is left out, may narrow this gap. In our tests on 257 tellurides, pooled over methods from PBE and r²SCAN to hybrids and G₀W₀, it took 0.2 eV off the gap in the median, and up to 0.6. Here k is in the reciprocal axes of the conventional cell."]}, "run_times": {"this_calculation": ["VASP, PBEsol single point, 2 runs (8 atoms): 16 s (3×3×3 k-mesh, spin-polarised, light settings) and 24 s (5×5×5 k-mesh) on 16 vCPUs (Intel Xeon).", "The learned potential PET-OMat, finite-difference Hessian to precondition DFT's relaxation (8 atoms): 14 s on 4 vCPUs (Intel Xeon).", "VASP, PBEsol relaxation (8 atoms, 3×3×3 k-mesh, 2 steps): 18 s on 16 vCPUs (AMD EPYC).", "VASP, PBEsol single point with band energies (8 atoms, 36 k-points, bands at 77 k-points): 41 s on 16 vCPUs (AMD EPYC).", "Together these used 27 vCPU-minutes."]}}